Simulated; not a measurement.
{"formula": "Y3Se2S", "space_group": "Immm", "property": "Bader charges", "method": {"name": "r²SCAN, with Bader's analysis of the density", "program": "our DFT code", "known_error": "In our tests on over 100 crystals, our DFT code's and VASP's mean charges of an element differed by 0.01 e in the median, and by about 0.3 e at most, in perchlorates, where our DFT code's match a calculation with all the electrons."}, "notes": ["A Bader charge is not an oxidation state: in a salt it's usually smaller, and in an alloy it also counts how the atoms share the space.", "Our own script averages the atoms' charges, and gives any maximum of the density on a bond between two like atoms of a non-metal or metalloid to those atoms.", "Electrons between the atoms, as in an electride, count as an atom's unless the density has a maximum there."], "structure": {"cell": {"a": 4.011, "b": 5.667, "c": 12.133}, "sites": [["Y", "2a", 0, 0, 0], ["Y", "4i", 0, 0, 0.3486], ["Se", "4j", 0.5, 0, 0.1715], ["S", "2d", 0.5, 0, 0.5]], "relaxed_in": "r²SCAN", "starting_structure": "a calculated one from the Alexandria database"}, "values": {"mean_charges_e": {"Y": 1.69, "Se": -1.62, "S": -1.83}, "mean_basin_volumes_Å3": {"Y": 15.9, "Se": 31.2, "S": 27.8}}, "ground_state": {"method": "r²SCAN", "program": "our DFT code", "energy_above_hull_meV_per_atom": 14, "magnetic_order": "none"}, "run_times": {"this_property": ["Our DFT code, r²SCAN single point with Bader charges (6 atoms, 576 k-points): 15 s on 4 vCPUs (AMD EPYC)."]}}